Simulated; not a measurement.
{"formula": "SrPa4O10", "space_group": "I4/mmm", "property": "electric field gradients and quadrupole couplings", "method": {"name": "r²SCAN", "program": "dft", "known_error": "In our tests on 74 crystals, none a known magnet or with a U, 83 quadrupole couplings lay typically 10% from the measured ones, but small ones can be far off, and in four salts with nearly degenerate d orbitals Fe's Mössbauer splittings were mostly 1.6 to 3 times too large."}, "notes": ["The gradients are for atoms at rest. Vzz is the tensor's principal value of largest size. A coupling is the size of eQVzz/h, for the isotope's tabulated quadrupole moment Q (Stone, IAEA, INDC(NDS)-0833, 2021). A site's number counts its element's sites in the structure's order.", "Spin–orbit coupling is left out, which can move the gradients at and beside Pa. In our tests it moved some heavy elements' by next to nothing, and Bi's in Bi₂Se₃ by over half.", "The gradients are those of the magnetic state, whose order, uneven filling of the orbitals or slight distortion can give a site a gradient or an asymmetry that the structure's symmetry forbids. Where it makes a site's atoms differ, the largest is given. An NQR line leaves out the hyperfine field of that order, which would split it.", "The remaining notes are on the crystal's structure and ground state.", "Few compounds of Pa have been made, so a missing competing phase is likelier than usual.", "A partly filled 5f shell has several states in r²SCAN, and a calculation can end in one that is up to 0.1 eV per atom above the lowest, with another gap and another ranking of the magnetic orders.", "r²SCAN can give a metal moments that are too large, or that the real one lacks, and can choose the wrong order."], "caution": "Some of these results are doubtful; see the notes after them.", "structure": {"cell": {"a": 3.843, "c": 27.85}, "sites": [["Sr", "2a", 0, 0, 0], ["Pa", "4e", 0, 0, 0.2001], ["Pa", "4e", 0, 0, 0.4012], ["O", "4d", 0, 0.5, 0.25], ["O", "8g", 0, 0.5, 0.0593], ["O", "8g", 0, 0.5, 0.1535]], "relaxed_in": "r²SCAN", "starting_structure": "a calculated one from the Alexandria database"}, "values": {"sites": {"Sr": {"Vzz_1e21_V_per_m2": -6.24, "asymmetry": 0.0, "isotope": "87Sr", "quadrupole_coupling_size_MHz": 46.0, "highest_NQR_line_MHz": 7.67}, "Pa1": {"Vzz_1e21_V_per_m2": null}, "Pa2": {"Vzz_1e21_V_per_m2": null}, "O1": {"Vzz_1e21_V_per_m2": -0.05, "asymmetry": 0.0, "Vzz_axis": "along c", "isotope": "17O", "quadrupole_coupling_size_MHz": 0.034, "highest_NQR_line_MHz": 0.01}, "O2": {"Vzz_1e21_V_per_m2": -2.16, "asymmetry": 0.36, "Vzz_axis": "at right angles to c", "isotope": "17O", "quadrupole_coupling_size_MHz": 1.34, "highest_NQR_line_MHz": 0.392}, "O3": {"Vzz_1e21_V_per_m2": -0.08, "asymmetry": 0.87, "Vzz_axis": "at right angles to c", "isotope": "17O", "quadrupole_coupling_size_MHz": 0.051, "highest_NQR_line_MHz": 0.014}}}, "ground_state": {"method": "r²SCAN", "program": "dft", "energy_above_hull_meV_per_atom": 29, "magnetic_order": "ferromagnetic", "kind_of_order_is_decided_in_this_method": false}, "notes_on_the_results": {"notes": ["In 10²¹ V/m², Vzz comes out as −0.76 (asymmetry 0.00) at Pa1 and +20.3 (asymmetry 0.00) at Pa2. That isn't given as a value, since the f shell may be partly filled, and this calculation can't be relied on for which of its orbitals are filled.", "By Löwdin's projections, O1's p orbital along the axis of Vzz holds 1.60 electrons, and the two across it 1.60 each on average; O2's p orbital along the axis of Vzz holds 1.65 electrons, and the two across it 1.58 each on average; O3's p orbital along the axis of Vzz holds 1.60 electrons, and the two across it 1.60 each on average. These counts move charge from anions to cations, so they compare only between sites with like neighbours, and to about 0.03 electron. In our tests an imbalance of under 0.2 electron followed the gradient poorly.", "At Sr, a coarser mesh of k-points may change the gradient by up to a quarter, or by 0.04 × 10²¹ V/m² where it is small.", "Where the asymmetry is near 1, Vzz's sign and axis say little.", "The remaining notes are on the crystal's structure and ground state.", "Another structure of this formula, one built by analogy with a form of MgPa₄O₁₀, in space group I4/m, lies 25 meV per atom below the crystal.", "The ground state's moments on protactinium are the spins alone, without the orbital moments that spin–orbit coupling brings. The real moments on protactinium, and their order, may be quite different, or they may vanish.", "The magnetic order is undecided, since the lowest states are too close to rank with confidence.", "The ground state's Fermi level lies about 0.5 eV above a gap of about 2.3 eV, with 2 electrons between them for every 15 atoms. r²SCAN puts the filled 5f levels of protactinium too high and the empty ones too low, which can close a gap, and then makes its magnetic order unreliable. Such salts are usually insulators, so the real crystal may well have a gap.", "Spin–orbit coupling takes the ground state's density of states at the Fermi level from 0.34 to 0.66 per eV per atom. So large a change may come from a sharp peak, and is then unreliable.", "Spin–orbit coupling takes the ground state's largest spin moment from 0.54 to 0.35 μB."]}, "run_times": {"this_property": ["r²SCAN single point with electric field gradients, 2 runs (15 atoms, spin-polarised): 2.2 min (484 k-points) and 2.9 min (1,152 k-points) on 16 vCPUs (Intel Xeon).", "r²SCAN single point (15 atoms, 484 k-points, spin-polarised): 1.9 min on 16 vCPUs (Intel Xeon).", "Together these used 1.9 vCPU-hours."]}}